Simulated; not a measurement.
{"formula": "ScTiO", "space_group": "P4/nmm", "property": "band gap", "method": {"name": "HSE06, without phonons or spin–orbit coupling", "program": "dft", "known_error": "In our tests HSE06 left no gap in two magnets that are measured to have one of about 1 eV or more."}, "notes": ["The calculation keeps the crystal's symmetry, so it could miss a gap that needs orbitals or charges to order, or atoms to pair.", "The remaining notes are on the crystal's structure and ground state.", "Without a U, r²SCAN can turn an insulating oxide or halide with moments into a metal.", "r²SCAN can give a metal moments that are too large, or that the real one lacks, and can choose the wrong order."], "caution": "The crystal's structure or ground state is in some doubt; see the notes after the results.", "structure": {"origin_choice": 2, "cell": {"a": 3.191, "c": 7.862}, "sites": [["Sc", "2c", 0.25, 0.25, 0.1511], ["Ti", "2c", 0.25, 0.25, 0.5936], ["O", "2c", 0.25, 0.25, 0.872]], "relaxed_in": "r²SCAN", "starting_structure": "a calculated one from the Alexandria database"}, "values": {"band_gap_eV": 0.0, "sizes_of_the_largest_moments_within_atomic_spheres_μB": {"Ti": 0.75}}, "ground_state": {"method": "r²SCAN", "program": "dft", "energy_above_hull_meV_per_atom": 29, "band_gap_eV": 0.0, "magnetic_order": "antiferromagnetic"}, "notes_on_the_results": {"notes": ["The remaining notes are on the crystal's structure and ground state.", "In its magnetic order, a distortion strains the crystal by up to 1.0%, which is averaged out in the structure that is given."]}, "run_times": {"this_property": ["HSE06 single point with band energies (12 atoms, 108 k-points, bands at 14 k-points, spin-polarised): 10 min on 16 vCPUs (AMD EPYC).", "PBEsol+U single point, 2 runs (12 atoms, 18 k-points, spin-polarised): 5 to 6 s each on 4 vCPUs (AMD EPYC).", "PBEsol+U search for the lowest filling of the orbitals (12 atoms, 18 k-points, spin-polarised, light settings): 13 s on 4 vCPUs (AMD EPYC).", "HSE06 single point (12 atoms, 108 k-points, spin-polarised): 2.8 min on 16 vCPUs (AMD EPYC).", "Together these used 3.4 vCPU-hours."]}}